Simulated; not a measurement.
{"formula": "C30H26F8N4O2", "space_group": "P-1", "property": "Bader charges", "method": {"name": "r²SCAN+rVV10, with Bader's analysis of the density", "program": "our DFT code", "known_error": "In our tests on over 100 crystals, our DFT code's and VASP's mean charges of an element differed by 0.01 e in the median, and by about 0.3 e at most, in perchlorates, where our DFT code's match a calculation with all the electrons."}, "notes": ["Sites are numbered by element in the order of the structure's list, and are given only where an element's atoms differ by 0.05 e or more.", "A Bader charge is not an oxidation state: in a salt it's usually smaller, and in an alloy it also counts how the atoms share the space.", "Our own script averages the atoms' charges, and gives any maximum of the density on a bond between two like atoms of a non-metal or metalloid to those atoms.", "The remaining notes are on the crystal's structure and ground state.", "In a crystal of molecules, the gap in r²SCAN+rVV10 was typically 35 to 45% narrower than by G₀W₀ in our tests."], "values": {"mean_charges_e": {"C": 0.26, "H": 0.13, "O": -1.2, "N": -0.82, "F": -0.68}, "charges_of_unlike_sites_e": {"C1": 0.0, "C2": 0.0, "C3": 0.57, "C4": -0.03, "C5": 0.0, "C6": 0.09, "C7": 0.55, "C8": -0.02, "C9": 0.56, "C10": 0.1, "C11": 0.57, "C12": 0.47, "C13": 0.01, "C14": 0.49, "C15": 0.54, "H1": 0.02, "H2": 0.01, "H3": 0.05, "H4": 0.06, "H5": 0.12, "H6": 0.01, "H7": 0.03, "H8": 0.02, "H9": 0.04, "H10": 0.03, "H11": 0.55, "H12": 0.1, "H13": 0.63, "N1": -0.89, "N2": -0.76}, "mean_basin_volumes_Å3": {"C": 9.1, "H": 5.7, "O": 15.6, "N": 13.8, "F": 14.7}}, "structure": {"cell": {"a": 8.279, "b": 9.028, "c": 9.034, "alpha": 93.61, "beta": 99.04, "gamma": 106.62}, "sites": [["C", "2i", 0.0385, 0.032, 0.3566], ["C", "2i", 0.0595, 0.1169, 0.6206], ["C", "2i", 0.0694, 0.3755, 0.7479], ["C", "2i", 0.0816, 0.0683, 0.205], ["C", "2i", 0.0984, 0.1502, 0.4782], ["C", "2i", 0.1219, 0.2422, 0.7487], ["C", "2i", 0.1298, 0.4953, 0.8644], ["C", "2i", 0.2019, 0.3086, 0.451], ["C", "2i", 0.2373, 0.2372, 0.8767], ["C", "2i", 0.247, 0.492, 0.9926], ["C", "2i", 0.2973, 0.3567, 0.9938], ["C", "2i", 0.2954, 0.7689, 0.115], ["C", "2i", 0.3113, 0.6188, 0.1141], ["C", "2i", 0.3395, 0.8006, 0.6741], ["C", "2i", 0.4064, 0.6202, 0.259], ["H", "2i", 0.0184, 0.1508, 0.1587], ["H", "2i", 0.0428, 0.9646, 0.1241], ["H", "2i", 0.1227, 0.3647, 0.3803], ["H", "2i", 0.2192, 0.1226, 0.214], ["H", "2i", 0.2362, 0.8249, 0.0299], ["H", "2i", 0.2596, 0.3851, 0.5555], ["H", "2i", 0.2559, 0.8655, 0.623], ["H", "2i", 0.2791, 0.6765, 0.6365], ["H", "2i", 0.3047, 0.2996, 0.3922], ["H", "2i", 0.3538, 0.8189, 0.7965], ["H", "2i", 0.4018, 0.9628, 0.2897], ["H", "2i", 0.4467, 0.5278, 0.3074], ["H", "2i", 0.4954, 0.8219, 0.5277], ["O", "2i", 0.5063, 0.852, 0.6376], ["N", "2i", 0.375, 0.8458, 0.2503], ["N", "2i", 0.4446, 0.7578, 0.3392], ["F", "2i", 0.0438, 0.61, 0.3692], ["F", "2i", 0.0698, 0.6184, 0.8519], ["F", "2i", 0.2954, 0.1134, 0.8885], ["F", "2i", 0.4105, 0.3403, 0.1106]], "relaxed_in": "r²SCAN+rVV10", "starting_structure": "a measured one from the Crystallography Open Database"}, "ground_state": {"method": "r²SCAN+rVV10", "program": "our DFT code", "energy_above_hull_meV_per_atom": 325, "magnetic_order": "none"}, "notes_on_the_results": {"notes": ["The remaining notes are on the crystal's structure and ground state.", "Its volume ends 6% smaller than in the measured structure from which it began. The calculation leaves out thermal and zero-point expansion."]}, "run_times": {"this_property": ["Our DFT code, r²SCAN+rVV10 single point with Bader charges (70 atoms, 72 k-points): 37 s on 16 vCPUs (AMD EPYC)."]}}